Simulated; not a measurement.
{"formula": "Mg5GaSn", "space_group": "P4/mmm", "property": "relaxed structure and formation energy", "method": {"name": "r²SCAN", "program": "dft", "known_error": "On alloys and other crystals with few anions or none in our tests, it missed measured formation enthalpies by 0.05 eV per atom and volumes by 1.5% on average. Its competing phases and elements may have used any of our builds. Put on one zero, their energies agreed within 0.13 meV per atom in nine of ten, but about one magnetic run in fifty ended in another state."}, "notes": ["A learned potential took the relaxation's first steps, and DFT finished it. No distortion of lower symmetry was looked for, except any that an order of spins or orbitals brings, so the crystal may be unstable against one.", "The values with spin–orbit coupling rest on a further run, with no atom moved. All the others leave it out.", "The hull is built from a list of measured and predicted phases of these elements, in the same method. Most of those were relaxed by a learned potential and then loosely by DFT, which in a few left the potential's cell as it was.", "The states at the Fermi level are averaged over about 0.1 eV.", "A label such as Mg1 counts that element's sites, in the structure's order.", "The formation energy is relative to hcp Mg, α-Ga and grey Sn.", "Our list of phases has no other structure of this formula, so none was compared.", "r²SCAN puts grey tin, the reference for Sn, about 0.1 eV per atom too far below white tin, the metal (against the real difference in Mehl et al., arXiv:2010.07168). So a metal's formation energy can be about 0.1 eV too high for each Sn atom, as our fit to measured intermetallics also finds, with a wide scatter. That changes its energy above the hull only where elemental Sn is a competing phase."], "structure": {"cell": {"a": 4.644, "c": 7.151}, "sites": [["Mg", "1a", 0, 0, 0], ["Mg", "4i", 0, 0.5, 0.2882], ["Ga", "1b", 0, 0, 0.5], ["Sn", "1c", 0.5, 0.5, 0]], "relaxed_in": "r²SCAN", "before_relaxation": {"source": "a calculated one from the Alexandria database", "space_group": "P4/mmm", "cell": {"a": 4.759, "c": 6.982}, "sites": [["Mg", "1a", 0, 0, 0], ["Mg", "4i", 0, 0.5, 0.2843], ["Ga", "1b", 0, 0, 0.5], ["Sn", "1c", 0.5, 0.5, 0]]}}, "values": {"formation_energy_eV_per_atom": -0.136, "energy_above_hull_meV_per_atom": 47, "cohesive_energy_eV_per_atom": 2.23, "band_gap_eV": 0.0, "states_at_fermi_level_per_eV_per_atom": 0.26, "unenhanced_sommerfeld_coefficient_mJ_per_K2_per_mol_of_atoms": 0.61, "density_g_per_cm3": 3.34, "volume_Å3_per_atom": 22.03, "magnetic_order": "none", "formation_energy_with_spin_orbit_eV_per_atom": -0.136, "band_gap_with_spin_orbit_eV": 0.0, "states_at_fermi_level_with_spin_orbit_per_eV_per_atom": 0.26, "dimensions_of_bonding": 3, "is_polar": false, "nearest_neighbours_Å": {"Mg–Ga": 2.77, "Mg–Mg": 3.03, "Mg–Sn": 3.1}, "neighbours": {"Mg1": "8 Mg at 3.10 Å and 4 Sn at 3.28 Å", "Mg2": "2 Ga at 2.77 Å, 7 Mg (1 at 3.03, 2 at 3.10 and 4 at 3.28 Å) and 2 Sn at 3.10 Å", "Ga": "8 Mg at 2.77 Å [cube]", "Sn": "12 Mg (8 at 3.10 and 4 at 3.28 Å) [cuboctahedron]"}, "lowest_mixture_of_other_formulas": [{"formula": "Mg5Ga2", "space_group": "Ibam", "share_of_atoms": 0.5, "formation_energy_eV_per_atom": -0.142, "structure_is_from": "the Materials Project"}, {"formula": "Mg2Sn", "space_group": "Fm-3m", "share_of_atoms": 0.429, "formation_energy_eV_per_atom": -0.26, "structure_is_from": "the Materials Project"}, {"formula": "Mg", "share_of_atoms": 0.071}], "energy_above_that_mixture_meV_per_atom": 47}, "notes_on_the_results": {"notes": ["The relaxed crystal is itself among the listed phases, one from Alexandria.", "No lower state came from starting with parallel or opposed spins."]}, "run_times": {"relaxation_and_ground_state": ["The learned potential PET-MAD, first guess at the structure, which DFT may not use (7 atoms): 14 s on 4 vCPUs (AMD EPYC).", "r²SCAN single point, 10 runs: from 6 s (7 atoms, 216 k-points, light settings) to 21 s (14 atoms, 108 k-points, spin-polarised, light settings) on 4 vCPUs (AMD EPYC), summing to 2.1 min.", "r²SCAN relaxation (7 atoms, 256 k-points, 5 steps): 14 s on 4 vCPUs (AMD EPYC).", "r²SCAN relaxation (7 atoms, 576 k-points, 5 steps): 5 s on 16 vCPUs (AMD EPYC).", "r²SCAN single point with band energies (7 atoms, 294 k-points, bands at 157 k-points): 11 s on 4 vCPUs (AMD EPYC).", "r²SCAN single point with density of states (7 atoms, 128 k-points, 1,024-point k-mesh for the density of states): 10 s on 4 vCPUs (AMD EPYC).", "r²SCAN+SOC single point with density of states (7 atoms, 128 k-points, 1,024-point k-mesh for the density of states): 12 s on 16 vCPUs (AMD EPYC).", "Together these used 16 vCPU-minutes."]}}